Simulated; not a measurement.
{"formula": "La6CoRhPt2", "space_group": "R3", "property": "plasma frequency and Fermi velocity", "method": {"name": "r²SCAN", "program": "The DFT code and BoltzTraP2 26.3.1", "known_error": "In our tests on 28 metals, its plasma frequencies missed the measured ones by 13% in the median and were mostly too high, most of all in the magnets Fe and FeSn, at 1.7 and 2.6 times the measured."}, "notes": ["BoltzTraP2 interpolated the bands from 980 irreducible k-points. The sums over the Fermi surface are at 300 K, without spin–orbit coupling. The plasma frequency is Drude's, unscreened. All electrons are taken to have one mean free path λ, which isn't calculated. Correlations that make electrons heavier are left out.", "The remaining notes are on the crystal's structure and ground state.", "r²SCAN puts the magnetic metals Cr, Fe and Co too low in energy beside many of their compounds, so one that has been made can seem unstable, most of all where that element is among its competing phases."], "structure": {"cell": {"a": 7.206, "c": 19.93}, "sites": [["La", "9b", 0.0032, 0.6612, 0], ["La", "9b", 0.0006, 0.3159, 0.8316], ["Co", "3a", 0, 0, 0.7436], ["Rh", "3a", 0, 0, 0.245], ["Pt", "3a", 0, 0, 0.0855], ["Pt", "3a", 0, 0, 0.5821]], "relaxed_in": "r²SCAN", "starting_structure": "a calculated one from the Alexandria database"}, "values": {"plasma_frequency_eV": 2.25, "rms_fermi_velocity_1e5_m_per_s": 2.68, "resistivity_times_mean_free_path_1e-16_ohm_m2": 28.9, "lowest_plasma_frequency_eV": 2.22, "highest_plasma_frequency_eV": 2.3, "resistivity_times_mean_free_path_along_best_axis_1e-16_ohm_m2": 27.1, "resistivity_times_mean_free_path_along_worst_axis_1e-16_ohm_m2": 29.9}, "ground_state": {"method": "r²SCAN", "program": "dft", "energy_above_hull_meV_per_atom": 101, "magnetic_order": "none"}, "notes_on_the_results": {"notes": ["The plasma frequency is 2.22 eV in the ab plane and 2.30 along c, with a root mean square of 2.25. On their own k-mesh, these sums have 0.80 states per eV and atom at the Fermi level.", "The resistivity times λ is 29.9 × 10⁻¹⁶ Ω m² in the ab plane and 27.1 along c, with a harmonic mean of 28.9."]}, "run_times": {"this_property": ["r²SCAN single point with band energies, 7 runs (10 atoms, 196 k-points): from 13 s (bands at 56 k-points) to 1.7 min (bands at 980 k-points) on 16 vCPUs (AMD EPYC), summing to 6.6 min.", "BoltzTraP2, band interpolation and Boltzmann transport, 4 runs (10 atoms): from 3 s (6 bands, 56 irreducible k-points) to 8 s (7 bands, 980 irreducible k-points) on 4 vCPUs (AMD EPYC), summing to 18 s.", "Together these used 1.8 vCPU-hours."]}}